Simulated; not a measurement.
{"formula": "Mg14CrVO16", "space_group": "Pmmm", "property": "effective masses", "method": {"name": "r²SCAN+U without spin–orbit coupling or phonons, as the bare bands' conductivity masses, averaged over each edge's carriers at 300 K", "program": "The DFT code and BoltzTraP2 26.3.1"}, "notes": ["A carrier's mass is the harmonic mean over directions.", "The distance to the next band is the least at one k-point, among the states within 0.1 eV of the edge.", "The moments are held in their order, which a real crystal may have lost at 300 K. Another order, even of nearly the same energy, can halve or double a heavy mass.", "Values are capped at 50 mₑ. A heavier mass is only rough, and the interpolation's noise can make it far too light.", "The calculated cell is nearly 32 copies of a smaller one. That folds the bands, so the next band can be the same one, brought from another wavevector.", "These masses can depend strongly on the U, and with the same U two codes differed by a quarter in one of our tests. Real carriers in such a crystal may hop as small polarons, which are left out.", "The remaining notes are on the crystal's structure and ground state.", "In our tests on oxides, the gap in r²SCAN with a U missed measured ones by 0.5 eV on average, and was about as often too wide as too narrow.", "r²SCAN+U can choose the wrong magnetic order, or give one to a crystal that really has none."], "caution": "Some of these results are doubtful; see the notes after them.", "structure": {"cell": {"a": 4.22, "b": 8.384, "c": 8.556}, "sites": [["Mg", "1a", 0, 0, 0], ["Mg", "1c", 0, 0, 0.5], ["Mg", "2o", 0.5, 0.2502, 0], ["Mg", "2p", 0.5, 0.2493, 0.5], ["Mg", "2s", 0.5, 0, 0.2501], ["Mg", "2t", 0.5, 0.5, 0.252], ["Mg", "4u", 0, 0.2507, 0.2517], ["Cr", "1e", 0, 0.5, 0], ["V", "1g", 0, 0.5, 0.5], ["O", "1b", 0.5, 0, 0], ["O", "1d", 0.5, 0, 0.5], ["O", "1f", 0.5, 0.5, 0], ["O", "1h", 0.5, 0.5, 0.5], ["O", "2m", 0, 0.2508, 0], ["O", "2n", 0, 0.2432, 0.5], ["O", "2q", 0, 0, 0.248], ["O", "2r", 0, 0.5, 0.2574], ["O", "4v", 0.5, 0.2503, 0.2496]], "relaxed_in": "r²SCAN+U (U = 1 eV on Cr and 1 eV on V)", "starting_structure": "a calculated one from the Materials Project"}, "values": {"electron_mass_mₑ": 3.8, "electron_masses_by_direction_mₑ": {"along a": 1.5, "along b": 14, "along c": 18}, "electron_density_of_states_mass_mₑ": 4.3, "effective_density_of_conduction_states_at_300_K_per_cm3": 2.3e+20, "distance_to_the_next_conduction_band_of_its_spin_eV": 0.15, "hole_mass_mₑ": 2.1, "hole_masses_by_direction_mₑ": {"along c": 0.95, "along a": 2.6, "along b": "over 50"}, "hole_density_of_states_mass_mₑ": 3.8, "effective_density_of_valence_states_at_300_K_per_cm3": 1.8e+20, "distance_to_the_next_valence_band_of_its_spin_eV": 0.65}, "ground_state": {"method": "r²SCAN+U", "program": "dft", "energy_above_hull_meV_per_atom": 46, "magnetic_order": "antiferromagnetic"}, "notes_on_the_results": {"notes": ["Holes: 0.95 mₑ along c, 2.64 along a and 33000 along b, with a harmonic mean of 2.10. Their density-of-states mass, with all bands and valleys, is 3.77 mₑ. At the edge's own wavevector, the next band of its spin lies 0.75 eV lower. Among the states within 0.1 eV of the edge, that vertical distance falls to about 0.65 eV.", "The gap of these bands, 1.20 eV, is well under HSE06's, 2.44, but HSE06 can overstate the gaps of such compounds, so either may be the nearer.", "The remaining notes are on the crystal's structure and ground state.", "The lowest calculated mixture of competing phases rests on the fitted energy of Cr, with which that metal's compounds are usually off by 0.1 eV for each of its atoms, and seldom by over 0.3. Alloys and other metal-rich compounds of Cr are left out in r²SCAN+U, and one of them might lower the mixture."], "on_the_method": {"known_error": "We have no test on magnets or on bands as narrow as its electrons', whose masses depend strongly on the functional and the U, and whose real carriers often hop as small polarons."}}, "run_times": {"this_property": ["r²SCAN+U single point with band energies, 5 runs (64 atoms, 72 k-points, spin-polarised): from 62 s (bands at 24 k-points) to 7.7 min (bands at 320 k-points) on 16 vCPUs (AMD EPYC), summing to 24 min.", "BoltzTraP2, band interpolation and Boltzmann transport (64 atoms, 6 bands, 368 irreducible k-points): 3 s on 4 vCPUs (AMD EPYC).", "Together these used 6.4 vCPU-hours."]}}